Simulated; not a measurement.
{"formula": "RbVO(P2O7)", "space_group": "P2_1/c", "property": "effective masses", "method": {"name": "r²SCAN without spin–orbit coupling or phonons, as the bare bands' conductivity masses, averaged over each edge's carriers at 300 K", "program": "The DFT code and BoltzTraP2 26.3.1"}, "notes": ["A carrier's mass is the harmonic mean over directions.", "The distance to the next band is the least at one k-point, among the states within 0.1 eV of the edge.", "A density-of-states mass gives the effective density of states at 300 K, and can lie under the conductivity mass where a band isn't parabolic.", "Values are capped at 50 mₑ. A heavier mass is only rough, and the interpolation's noise can make it far too light.", "Coordinates of k are in the reciprocal axes of the conventional cell.", "The remaining notes are on the crystal's structure and ground state.", "In our tests on thirteen oxides of pentavalent V, the gap in r²SCAN was from 13% narrower than the measured one to 30% wider, and more often wider."], "caution": "Some of these results are doubtful; see the notes after them.", "structure": {"cell": {"a": 4.694, "b": 9.078, "c": 16.617, "beta": 91.62}, "sites": [["Rb", "4e", 0.1487, 0.1654, 0.4187], ["V", "4e", 0.1033, 0.0851, 0.1656], ["P", "4e", 0.3515, 0.0879, 0.7416], ["P", "4e", 0.4077, 0.7043, 0.9002], ["O", "4e", 0.0356, 0.0229, 0.8981], ["O", "4e", 0.0958, -0.0185, 0.7415], ["O", "4e", 0.1615, 0.739, 0.3459], ["O", "4e", 0.2846, 0.253, 0.2554], ["O", "4e", 0.3501, 0.1825, 0.0922], ["O", "4e", 0.3201, 0.6427, 0.9781], ["O", "4e", 0.4141, 0.5335, 0.7003], ["O", "4e", 0.4647, 0.0686, 0.6516]], "relaxed_in": "r²SCAN", "starting_structure": "a measured one from the Crystallography Open Database"}, "values": {"electron_mass_mₑ": 11, "electron_masses_by_direction_mₑ": {"along a": 3.6, "along b": "over 50", "normal to the ab plane": "over 50"}, "electron_density_of_states_mass_mₑ": 19, "effective_density_of_conduction_states_at_300_K_per_cm3": 2e+21, "conduction_bottom_at": "zone-boundary point k = (0, 0.5, 0)", "distance_to_the_next_conduction_band_eV": 0.0, "hole_mass_mₑ": 8.0, "hole_masses_by_direction_mₑ": {"along b": 4.8, "at 5° from a": 6.9, "at 5° from the normal to the ab plane": 41}, "hole_density_of_states_mass_mₑ": 7.0, "effective_density_of_valence_states_at_300_K_per_cm3": 4.6e+20, "valence_top_at": "Γ", "distance_to_the_next_valence_band_eV": 0.0}, "ground_state": {"method": "r²SCAN", "program": "dft", "energy_above_hull_meV_per_atom": 0, "magnetic_order": "none"}, "notes_on_the_results": {"notes": ["The conduction band comes within 0.02 eV of its bottom at Γ too.", "Electrons, whose edge lies at the zone-boundary point k = (0, 0.5, 0): 3.56 mₑ along a, 1400 along b and 15000 normal to the ab plane, with a harmonic mean of 10.7. Their band comes within 0.02 eV of that edge at Γ, where the gap counts as direct. Their density-of-states mass, with all bands and valleys, is 18.7 mₑ. Four bands meet at the edge, to within 5 meV.", "The remaining notes are on the crystal's structure and ground state.", "Learned potentials relaxed some other structures of this formula and put them higher, and DFT didn't calculate them, so one may still be lower."], "on_the_method": {"known_error": "We have no test on bands as narrow as its electrons' and holes', whose masses depend strongly on the functional, and whose real carriers often hop as small polarons."}}, "run_times": {"this_property": ["r²SCAN single point with band energies, 6 runs (48 atoms, 16 k-points): from 11 s (bands at 1 k-point) to 88 s (bands at 320 k-points) on 16 vCPUs (AMD EPYC), summing to 4.6 min.", "BoltzTraP2, band interpolation and Boltzmann transport (48 atoms, 12 bands, 168 irreducible k-points): 3 s on 4 vCPUs (AMD EPYC).", "Together these used 74 vCPU-minutes."]}}